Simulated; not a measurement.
{"formula": "MgGa2Te4", "space_group": "I422", "property": "spin–orbit splittings at the band edges", "method": {"name": "r²SCAN with spin–orbit coupling", "program": "dft", "known_error": "In our tests on 11 semiconductors with no atom heavier than tellurium, r²SCAN's split-off energies were typically 5% under the measured ones (in Carrier and Wei, arXiv:cond-mat/0403409), while its gaps are usually too narrow, and its spin splittings have had only one test against measurement (Sakano et al., arXiv:1205.3005)."}, "notes": ["The bands, and so the gap, were made self-consistent with spin–orbit coupling, with no atom moved."], "caution": "The crystal's structure or ground state is in some doubt; see the notes after the results.", "structure": {"cell": {"a": 7.878, "c": 6.623}, "sites": [["Mg", "2a", 0, 0, 0], ["Ga", "4c", 0, 0.5, 0], ["Te", "8j", 0.1835, 0.6835, 0.25]], "relaxed_in": "r²SCAN+rVV10", "starting_structure": "a guess, made by putting other elements into another crystal's structure, and relaxing or resizing it with learned potentials"}, "values": {"r²SCAN_gap_without_the_coupling_eV": 0.12, "r²SCAN_gap_with_the_coupling_eV": 0.0}, "ground_state": {"method": "r²SCAN+rVV10", "program": "dft", "energy_above_hull_meV_per_atom": 172, "magnetic_order": "none"}, "notes_on_the_results": {"notes": ["With the coupling any gap is under 0.05 eV in this functional, so there are no band edges to tell of.", "The remaining notes are on the crystal's structure and ground state.", "The crystal lies 172 meV per atom above another structure of this formula, one built by analogy with a form of ZnGa₂Te₄, in space group I-4.", "In r²SCAN+rVV10, a gap as narrow as this crystal's is often half the real one, or less."]}, "run_times": {"this_property": ["r²SCAN single point, 2 runs (7 atoms): 11 s (45 k-points) and 19 s (192 k-points) on 4 vCPUs (Intel Xeon).", "r²SCAN single point with band energies, 3 runs (7 atoms, 5×5×5 k-mesh): from 18 s (bands at 9 k-points) to 30 s (bands at 67 k-points) on 4 vCPUs (Intel Xeon), summing to 67 s.", "r²SCAN+SOC single point with band energies (7 atoms, 72 k-points, with a search for the band edges over many further k-points): 46 s on 16 vCPUs (Intel Xeon).", "Together these used 19 vCPU-minutes."]}}